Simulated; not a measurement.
{"formula": "Sc2Co2Ga3", "space_group": "C2/m", "property": "magnetic ground state among collinear orders", "method": {"name": "r²SCAN", "program": "dft", "known_error": "On metals of V to Ni other than oxides and halides in our tests, it told rightly whether a magnet has a net moment or is an antiferromagnet in 82 of 96, made strong magnets' net moments 14% too large on average, and gave moments to 13 of 22 that have no magnetic order. Its competing phases and elements may have used any of our builds. Put on one zero, their energies agreed within 0.13 meV per atom in nine of ten, but about one magnetic run in fifty ended in another state."}, "notes": ["The moments are spins alone, and a site's is that within a sphere whose radius is about 0.4 of its atom's shortest bond.", "r²SCAN puts the magnetic metals Cr, Fe and Co too low in energy beside many of their compounds, so one that has been made can seem unstable, most of all where that element is among its competing phases.", "Plain r²SCAN's moments in the antiferromagnetic metals that we tested were about right where the measured ones are large, but 1 to 2 μB too high where those are about 2 μB or less. Plain r²SCAN also gives moments, small or large, to many metals that have no magnetic order."], "caution": "Some of these results are doubtful; see the notes after them.", "values": {"magnetic_order": "antiferromagnetic", "kind_of_order_is_decided_in_this_method": true, "net_moment_μB_per_formula_unit": 0.0, "site_moments_μB": {"Sc": [0.04, -0.04], "Co": [0.5, -0.5]}, "list_of_orders": [{"order": "the ground state's order (spins opposed in all of the Co–Co pairs at 2.75 Å and none at 3.92 Å)", "energy_meV_per_magnetic_atom": -4.1}, {"order": "spins opposed in all of the Co–Co pairs at 2.75 Å and all at 3.92 Å", "energy_meV_per_magnetic_atom": -3.3}, {"order": "no moments", "energy_meV_per_magnetic_atom": 0}]}, "structure": {"cell": {"a": 9.192, "b": 3.926, "c": 6.482, "beta": 113.11}, "sites": [["Sc", "4i", 0.3511, 0, 0.2191], ["Co", "4i", 0.3672, 0, 0.8033], ["Ga", "2a", 0, 0, 0], ["Ga", "4i", 0.1339, 0, 0.4499]], "relaxed_in": "r²SCAN", "starting_structure": "a calculated one from the Alexandria database"}, "ground_state": {"method": "r²SCAN", "program": "dft", "energy_above_hull_meV_per_atom": 54}, "notes_on_the_results": {"notes": ["By their coarse meshes of k-points, the list's energies can be several meV off.", "Spins are opposed in all of the Co–Co pairs at 2.75 Å and in none at 3.93 Å. The spins form alternating (001) layers, 2.3 to 3.6 Å apart. DFT often gives a metal weak moments that the real one lacks, so this one's may not be real.", "This is the lowest state found from 14 collinear starts. The list's distances and energies, per Co, are from rougher runs with fewer k-points, on the structure relaxed from parallel spins. With the two compared states relaxed and with the full k-points, this state lies 4.8 meV per Co below the state without moments."]}}